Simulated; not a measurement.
{"formula": "BaCa2Bi2", "space_group": "P-3m1", "property": "spin–orbit splittings at the band edges", "method": {"name": "r²SCAN with spin–orbit coupling", "program": "dft", "known_error": "In our tests on 11 semiconductors with no atom heavier than tellurium, r²SCAN's split-off energies were typically 5% under the measured ones (in Carrier and Wei, arXiv:cond-mat/0403409), while its gaps are usually too narrow, and its spin splittings have had only one test against measurement (Sakano et al., arXiv:1205.3005)."}, "notes": ["The bands, and so the gap, were made self-consistent with spin–orbit coupling, with no atom moved.", "The crystal has an inversion, which with time reversal keeps every level twofold, so no band's spins are split.", "The remaining notes are on the crystal's structure and ground state.", "Without spin–orbit coupling, the gap in r²SCAN+rVV10 of a compound of Pb, Bi or Po can be far wider than the real one, as it is in PbTe and Bi₂Te₃.", "With spin–orbit coupling a gap in r²SCAN+rVV10 is usually too narrow, so it needn't be nearer the real one than the gap without."], "values": {"r²SCAN_gap_without_the_coupling_eV": 1.44, "r²SCAN_gap_with_the_coupling_eV": 1.06, "valence_top_at": "Γ", "conduction_bottom_at": "M", "valence_spin_splitting_meV": 0, "valence_spin_splitting_coefficient_α_eV_Å": 0, "conduction_spin_splitting_meV": 0, "conduction_spin_splitting_coefficient_α_eV_Å": 0}, "structure": {"cell": {"a": 5.243, "c": 8.428}, "sites": [["Ba", "1a", 0, 0, 0], ["Ca", "2d", "1/3", "2/3", 0.3631], ["Bi", "2d", "1/3", "2/3", 0.7525]], "relaxed_in": "r²SCAN+rVV10", "starting_structure": "a calculated one from the Open Quantum Materials Database"}, "ground_state": {"method": "r²SCAN+rVV10", "program": "dft", "energy_above_hull_meV_per_atom": 0, "magnetic_order": "none"}, "notes_on_the_results": {"notes": ["Without the coupling, the valence edge at Γ has three levels within 243 meV. With it, the second pair of levels there lies 184 meV lower than the first, and the third 640 meV lower. The closest fit to one threefold level has a split-off energy of 516 meV. That doesn't count as a value, since without the coupling another level lies 506 meV lower, and the coupling here may be strong enough to mingle the two.", "Without the coupling, the conduction edge isn't a threefold level that lies clear of the other bands, so it gets no split-off energy."]}, "run_times": {"this_property": ["r²SCAN single point, 2 runs (5 atoms): 7 s (75 k-points) and 8 s (240 k-points) on 4 vCPUs (AMD EPYC).", "r²SCAN single point with band energies, 2 runs (5 atoms, 75 k-points): 7 s (bands at 9 k-points) and 11 s (bands at 38 k-points) on 4 vCPUs (AMD EPYC).", "r²SCAN+SOC single point with band energies (5 atoms, 75 k-points, with a search for the band edges over many further k-points): 5 s on 16 vCPUs (AMD EPYC).", "Together these used 3.5 vCPU-minutes."]}}